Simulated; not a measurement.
{"formula": "BaZnP2O7", "space_group": "P-1", "property": "point defect", "of": {"defect": "interstitial H"}, "method": {"name": "r²SCAN supercell at one k-point, searched from several starting structures in PBEsol, corrected for its size, and set against HSE06's band edges", "program": "VASP 6.6.1, with our DFT code for the band edges and the permittivity, and pydefect 0.10.1 for the correction", "known_error": "Hydrogen's levels were 0.07 eV from measured ones on average in eight semiconductors, though in wide gaps it came out deep where a shallow state is also seen; formation energies were 0.5 eV off for Schottky and Frenkel pairs, nearly all in halides, and a like calculation of neutral oxygen vacancies was 0.8 eV off."}, "notes": ["Charges from +1 to −1 were calculated, in a supercell of 88 atoms whose images lie 10.3 Å apart. There, at one mean-value k-point, away from Γ, VASP relaxed eleven defect structures with PBEsol, and then, with r²SCAN, the best at each charge that the defect held. A relaxation stops, often at its first step in the second functional, once it is predicted to gain under 4 meV more in the first or 8 meV in the second, and that gain is counted. One that runs out of steps may have up to 50 meV left. The size correction (after Kumagai and Oba) uses a static permittivity of 7.0 to 10.5 by axis.", "Only its likeliest places were calculated, so a lower one may have been missed. Only the nearest neighbours are listed, so longer bonds may be left out. HSE06 often makes so wide a gap too narrow, by a few tenths of an eV or, in the widest, by over 2 eV, so levels may lie further from one edge or both than is given, and one just inside the true gap may be missed. The edges' error also passes into the formation energies of charged states, and of those with a shallow or localised carrier.", "The remaining notes are on the crystal's structure and ground state.", "The gap in r²SCAN is typically 20 to 30% too narrow, by our tests."], "structure": {"cell": {"a": 5.311, "b": 7.357, "c": 7.595, "alpha": 102.57, "beta": 92.5, "gamma": 94.11}, "sites": [["Ba", "2i", 0.2018, 0.2765, 0.4317], ["Zn", "2i", 0.2007, 0.1119, 0.8946], ["P", "2i", 0.2972, 0.7689, 0.2855], ["P", "2i", 0.2949, 0.6887, 0.8998], ["O", "2i", 0.0677, 0.8857, 0.2974], ["O", "2i", 0.1112, 0.8447, 0.9061], ["O", "2i", 0.2153, 0.5218, 0.7534], ["O", "2i", 0.2702, 0.6275, 0.0901], ["O", "2i", 0.2951, 0.6521, 0.426], ["O", "2i", 0.4315, 0.2311, 0.1031], ["O", "2i", 0.4559, 0.1087, 0.7033]], "relaxed_in": "r²SCAN", "starting_structure": "a measured one from the Crystallography Open Database"}, "values": {"host_band_gap_eV": 6.51, "stable_charges": [1, -1], "transition_levels": [{"charges": "+1/-1", "above_valence_band_eV": 4.43, "below_conduction_band_eV": 2.08}], "formation_energy_with_fermi_level_at_valence_band_top_eV": {"+1": -2.01, "0": 3.33, "-1": 6.85}, "formation_energy_with_fermi_level_in_mid_gap_eV": 1.24, "growth_for_these_energies": {"favours_the_defect": "most", "chemical_potentials_from_elements_at_0_K_eV": {"H": -0.71}, "in_equilibrium_with": ["H₂ gas at 1000 K and 1 bar"]}}, "ground_state": {"method": "r²SCAN", "program": "our DFT code", "energy_above_hull_meV_per_atom": 0, "magnetic_order": "none"}, "notes_on_the_results": {"notes": ["Aligned by the mean electrostatic potential, HSE06's valence-band top lies 0.87 eV below r²SCAN's, and its conduction-band bottom 0.40 eV above r²SCAN's, whose gap is 5.24 eV with the supercell's settings. Unless it is said below, a deep level stays put while those edges move, so its depth changes by that edge's shift.", "The level (+1/−1) takes more than one electron at once (negative U), and there the charge 0 lies 0.91 eV higher.", "At a charge of +1, it has 1 O at 1.05 Å. At a charge of −1, it has 1 Zn at 1.60 Å, and one Zn atom has moved 0.8 Å towards it.", "H₂ is taken as no richer than at 1000 K and 1 bar, and all else is at 0 K. Steam and hydrogen's other gaseous compounds are counted only as solids at 0 K, so in a crystal that hydrogen reduces easily the true formation energy is higher. With the Fermi level less than 2.01 eV above the valence-band top its energy is below zero, so it would form until it had pushed the Fermi level back."]}, "run_times": {"this_property": ["Our DFT code, r²SCAN single point (22 atoms, 36 k-points): 15 s on 4 vCPUs (AMD EPYC).", "Our DFT code, HSE06 single point with band energies (22 atoms, 24 k-points, bands at 1 k-point): 89 s on 16 vCPUs (AMD EPYC).", "Our DFT code, r²SCAN single point with band energies (22 atoms, 72 k-points, bands at 4 k-points): 10 s on 16 vCPUs (AMD EPYC).", "Our DFT code, r²SCAN DFPT Γ-point phonons, permittivity and Born charges with their ground state (22 atoms, 36 k-points, further k-points of its own for the field's response): 50 s on 16 vCPUs (AMD EPYC).", "pydefect, finite-size charge corrections, 11 runs: 2 to 3 s each on 4 vCPUs (Intel Xeon), summing to 23 s.", "Its runs, timed or not, include those on the perfect crystal, and any on an element, but not those behind its hull of competing phases."]}}